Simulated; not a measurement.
{"formula": "K3Sr2UO6", "space_group": "C2/m", "property": "Bader charges", "method": {"name": "r²SCAN+U (U = 1 eV on uranium), with Bader's analysis of the density", "program": "our DFT code", "known_error": "In our tests on over 100 crystals, our DFT code's and VASP's mean charges of an element differed by 0.01 e in the median, and by about 0.3 e at most, in perchlorates, where our DFT code's match a calculation with all the electrons."}, "notes": ["A Bader charge is not an oxidation state: in a salt it's usually smaller, and in an alloy it also counts how the atoms share the space.", "Our own script averages the atoms' charges, and gives any maximum of the density on a bond between two like atoms of a non-metal or metalloid to those atoms.", "The values leave out spin–orbit coupling.", "The remaining notes are on the crystal's structure and ground state.", "The ground state's moments on uranium are the spins alone, without the orbital moments that spin–orbit coupling brings. The real moments on uranium, and their order, may be quite different, or they may vanish.", "In our tests on UO₂, CeO₂ and CeF₃, the gap in r²SCAN+U was about 1 to 3 eV too narrow (against the measured gaps in Chen and Kaltsoyannis, J. Phys. Chem. C 126, 11426, 2022; Lukens et al., Chemical Science, 2023; and Itoh et al., Journal of Luminescence, 2009).", "With spin–orbit coupling a gap in r²SCAN+U is usually too narrow, so it needn't be nearer the real one than the gap without.", "r²SCAN+U can choose the wrong magnetic order, or give one to a crystal that really has none."], "caution": "The crystal's structure or ground state is in some doubt; see the notes after the results.", "structure": {"cell": {"a": 6.284, "b": 10.876, "c": 6.536, "beta": 108.84}, "sites": [["K", "2a", 0, 0, 0], ["K", "4g", 0, 0.3328, 0], ["Sr", "4h", 0, 0.1667, 0.5], ["U", "2d", 0, 0.5, 0.5], ["O", "4i", 0.2735, 0, 0.6921], ["O", "8j", 0.2107, 0.3541, 0.6942]], "relaxed_in": "r²SCAN+U (U = 1 eV on uranium)", "starting_structure": "a calculated one from the Alexandria database"}, "values": {"mean_charges_e": {"K": 0.81, "Sr": 1.56, "U": 2.71, "O": -1.38}, "mean_basin_volumes_Å3": {"K": 19.8, "Sr": 17.3, "U": 15.8, "O": 17.0}}, "ground_state": {"method": "r²SCAN+U", "program": "our DFT code", "energy_above_hull_meV_per_atom": 0, "magnetic_order": "ferromagnetic", "kind_of_order_is_decided_in_this_method": false}, "notes_on_the_results": {"notes": ["The remaining notes are on the crystal's structure and ground state.", "The magnetic order is undecided, since the lowest states are too close to rank with confidence.", "The gap depends on the order: in r²SCAN+U and on the same k-points, another state, with opposed spins and no net moment, has a gap that is 0.09 eV wider."]}, "run_times": {"this_property": ["Our DFT code, r²SCAN+U single point with Bader charges (12 atoms, 192 k-points, spin-polarised): 22 s on 16 vCPUs (AMD EPYC)."]}}